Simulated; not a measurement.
{"formula": "Sc2O3", "space_group": "Ia-3", "property": "point defect", "of": {"defect": "B on O's site"}, "method": {"name": "r²SCAN supercell at one k-point, searched from several starting structures in PBEsol, corrected for its size, and set against HSE06's band edges, with the energies of the states that are stable or nearly so from a larger supercell of 160 atoms", "program": "VASP 6.6.1, with our DFT code for the band edges and the permittivity, and pydefect 0.10.1 for the correction", "known_error": "This sort of defect wasn't checked systematically, but donors' levels deeper than 0.1 eV were 0.4 eV from measured ones on average, and anion vacancies' 0.6 eV; formation energies were 0.5 eV off for Schottky and Frenkel pairs, nearly all in halides, and a like calculation of neutral oxygen vacancies was 0.8 eV off; those tests had no larger supercell."}, "notes": ["The remaining notes are on the crystal's structure and ground state.", "The gap in r²SCAN is typically 20 to 30% too narrow, by our tests."], "caution": "Some of these results are doubtful; see the notes after them.", "values": {"host_band_gap_eV": 5.7, "stable_charges": null, "transition_levels": [{"charges": "+3/+2", "above_valence_band_eV": 3.71, "below_conduction_band_eV": 1.99}, {"charges": "+2/+1", "above_valence_band_eV": null, "below_conduction_band_eV": null}, {"charges": "+1/0", "above_valence_band_eV": null, "below_conduction_band_eV": null}, {"charges": "0/-1", "above_valence_band_eV": 4.17, "below_conduction_band_eV": 1.53}, {"charges": "-1/-3", "above_valence_band_eV": 5.11, "below_conduction_band_eV": 0.58}], "formation_energy_with_fermi_level_at_valence_band_top_eV": {"+3": -7.43, "+2": -3.73, "+1": null, "0": 4.39, "-1": 8.56, "-2": 13.93, "-3": 18.78}, "formation_energy_with_fermi_level_in_mid_gap_eV": null, "growth_for_these_energies": {"favours_the_defect": "most", "chemical_potentials_from_elements_at_0_K_eV": {"B": -1.35, "O": -6.43}, "in_equilibrium_with": ["elemental Sc", "solid ScB₂ from the Materials Project"]}, "unpaired_electrons": {"+3": 0, "+2": 1, "+1": 0, "0": 1, "-1": 0, "-3": 0}}, "structure": {"cell": {"a": 9.836}, "sites": [["Sc", "8a", 0, 0, 0], ["Sc", "24d", 0.2859, 0, 0.25], ["O", "48e", 0.0955, 0.1415, 0.6312]], "relaxed_in": "r²SCAN", "starting_structure": "a measured one from the Crystallography Open Database"}, "ground_state": {"method": "r²SCAN", "program": "our DFT code", "energy_above_hull_meV_per_atom": 0, "magnetic_order": "none"}, "notes_on_the_results": {"notes": ["Charges from +3 to −3 were calculated, in a supercell of 80 atoms whose images lie 9.8 Å apart. There, at one mean-value k-point, away from Γ, VASP relaxed 60 defect structures with PBEsol, and then, with r²SCAN, the best at each charge that the defect held. A relaxation stops, often at its first step in the second functional, once it is predicted to gain under 4 meV more in the first or 8 meV in the second, and that gain is counted. One that runs out of steps may have up to 50 meV left. The size correction (after Kumagai and Oba) uses a static permittivity of 15.6.", "Aligned by the mean electrostatic potential, HSE06's valence-band top lies 0.68 eV below r²SCAN's, and its conduction-band bottom 0.57 eV above r²SCAN's, whose gap is 4.45 eV with the supercell's settings. Unless it is said below, a deep level stays put while those edges move, so its depth changes by that edge's shift.", "With r²SCAN, VASP also relaxed the states that are stable or nearly so in a larger supercell, of 160 atoms whose images lie 13.9 Å apart, and corrected them likewise. That changed their energies by +0.10 eV at +3, +0.05 eV at +2, +0.03 eV at +1, −0.04 eV at 0, 0.00 eV at −1, +0.07 eV at −2 and +0.08 eV at −3. The results include those changes, while the structures, the relaxation that follows a capture and any other state's energy are the first cell's. Counting from the valence-band top, the first cell alone gave (+3/+2) at 3.76 eV; (+2/0) at 4.10 eV; (0/−1) at 4.12 eV; (−1/−3) at 5.07 eV. Not all of that is settled.", "The level (−1/−3) takes more than one electron at once (negative U), and there the charge −2 lies 0.26 eV higher.", "At a charge of −3, it has 4 Sc at 2.10 to 2.28 Å, where O had 4 Sc at 2.08 to 2.16 Å, and lies 0.3 Å off the site. At a charge of −1, it has 1 O at 1.54 Å and 1 Sc at 2.23 Å, where O had 4 Sc at 2.08 to 2.16 Å (of which 3 Sc are now 2.40 to 3.62 Å away), and lies 1.4 Å off the site. At a charge of 0, with one unpaired electron and 37% of the atoms' spin on one B, it has 1 O at 1.45 Å and 1 Sc at 2.28 Å, where O had 4 Sc at 2.08 to 2.16 Å (of which 3 Sc are now 2.38 to 3.60 Å away), and lies 1.4 Å off the site. At a charge of +2, with one unpaired electron and 69% of the atoms' spin on three Sc, it has 2 O at 1.40 Å, where O had 4 Sc at 2.08 to 2.16 Å (of which 4 Sc are now 2.43 to 4.34 Å away), and lies 2.1 Å off the site. At a charge of +3, it has 2 O at 1.40 Å, where O had 4 Sc at 2.08 to 2.16 Å (of which 4 Sc are now 2.45 to 4.42 Å away), and lies 2.1 Å off the site.", "At a charge of +1 it or the atoms near it can rearrange, but the best such structure that was found misses being stable by 0.41 eV where it comes nearest: it has 2 O at 1.52 Å, where O had 4 Sc at 2.08 to 2.16 Å (of which 4 Sc are now 2.44 to 3.85 Å away), and lies 1.6 Å off the site, and one O atom has moved 0.7 Å towards the defect's site.", "The following capture's numbers are only for information, and aren't settled, since the energy of one of its two charges isn't. At a charge of 0 the defect can capture a hole from the valence-band top, which frees 3.65 eV. The atoms then move, by 6.3 amu^½ Å in mass-weighted distance, and give 1.06 eV to phonons, so the emission peaks at 2.59 eV. Of that relaxation, 0.34 eV is the correction for the cell's size, mostly for the ions' polarisation beyond it. The motion and its forces are only those within the cell. By the forces that set off that motion, the phonons' mean energy is 63 meV, and so the Huang–Rhys factor is 17. That makes the band 0.61 eV wide at half its height in the cold, and 0.67 eV at 300 K. The two states' parabolas cross 1.6 eV up, which is the classical barrier to capture without light. Any error in HSE06's gap passes into these energies. This capture is at the level (+1/0), 3.65 eV above the valence-band top and 2.05 eV below the conduction-band bottom. That isn't among the levels above, since the state at a charge of +1 misses being stable by 0.41 eV where it comes nearest. In that state, it has 2 O at 1.52 Å, where O had 4 Sc at 2.08 to 2.16 Å (of which 4 Sc are now 2.44 to 3.85 Å away), and lies 1.6 Å off the site, and one O atom has moved 0.7 Å towards the defect's site.", "The closed shell at a charge of +1 came out unstable beside a stable open one, from whose structure it wasn't started. So a lower form or spin of it may have been missed, and its energy and levels aren't settled. That charge may be the lowest in mid-gap, so the energy there isn't settled.", "These numbers aren't settled, and are only for information. The charges that came out stable are +3, +2, 0, −1 and −3. With the Fermi level at the valence-band top, the formation energy came out at 0.74 eV at a charge of +1. Counted from the valence-band top, the runs put the level (+2/0) at 4.06 eV. In mid-gap the formation energy came out at 1.11 eV.", "O₂ is taken as no richer than at 1000 K and 1 bar, and all else is at 0 K. With the Fermi level less than 2.48 eV above the valence-band top its energy is below zero, so it would form until it had pushed the Fermi level back.", "No charge more positive than +3 was calculated, though it may reach one, so a level may be missing, and the formation energy too high. At a charge of +2 and +3 it has moved so far that it is really an interstitial beside a vacancy. Only the nearest neighbours are listed, so longer bonds may be left out. HSE06 often makes so wide a gap too narrow, by a few tenths of an eV or, in the widest, by over 2 eV, so levels may lie further from one edge or both than is given, and one just inside the true gap may be missed. The edges' error also passes into the formation energies of charged states, and of those with a shallow or localised carrier.", "This defect has no settled list of stable charges in r²SCAN, HSE06 or DD-RSH-CAM, so the functionals aren't compared on those, or on whether it has donor or acceptor levels. Of the levels that can be compared, (−1/−3) differs most: r²SCAN, HSE06 and DD-RSH-CAM put it 90%, 93% and 87% of the way up their gaps, and differ by 6% of the gap. Levels that aren't settled in r²SCAN, HSE06 or DD-RSH-CAM are left out of this comparison, and the functionals may differ more on those. These results aren't independent: each hybrid starts from r²SCAN's structures and spins and tries no other charge, and r²SCAN takes HSE06's band edges.", "The remaining notes are on the crystal's structure and ground state.", "Only estimates put some other structures of this formula higher, so one may still be lower. They rest partly on a stored DFT result in ABINIT's r²SCAN, shifted by a fit to the scale of our DFT code's r²SCAN, and partly on a structure that a learned potential relaxed, and DFT didn't."]}, "run_times": {"this_property": ["Our DFT code, r²SCAN single point (40 atoms, 3×3×3 k-mesh): 9 s on 4 vCPUs (AMD EPYC).", "Our DFT code, HSE06 single point with band energies (40 atoms, 3×3×3 k-mesh, bands at 3 k-points): 2.1 min on 16 vCPUs (AMD EPYC).", "Our DFT code, r²SCAN single point with band energies (40 atoms, 4×4×4 k-mesh, bands at 4 k-points): 6 s on 16 vCPUs (AMD EPYC).", "Our DFT code, r²SCAN DFPT Γ-point phonons, permittivity and Born charges with their ground state (40 atoms, 3×3×3 k-mesh, further k-points of its own for the field's response): 77 s on 16 vCPUs (AMD EPYC).", "pydefect, finite-size charge corrections, 70 runs: 1 to 4 s each on 4 vCPUs, summing to 2.8 min.", "Its runs, timed or not, include those on the perfect crystal, and any on an element, but not those behind its hull of competing phases."]}}